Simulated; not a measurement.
{"formula": "SrAu4Al8Si", "space_group": "P4mm", "property": "Bader charges", "method": {"name": "r²SCAN, with Bader's analysis of the density", "program": "our DFT code", "known_error": "In our tests on over 100 crystals, our DFT code's and VASP's mean charges of an element differed by 0.01 e in the median, and by about 0.3 e at most, in perchlorates, where our DFT code's match a calculation with all the electrons."}, "notes": ["Sites are numbered by element in the order of the structure's list, and are given only where an element's atoms differ by 0.05 e or more.", "A Bader charge is not an oxidation state: in a salt it's usually smaller, and in an alloy it also counts how the atoms share the space.", "Our own script averages the atoms' charges, and gives any maximum of the density on a bond between two like atoms of a non-metal or metalloid to those atoms.", "Electrons between the atoms, as in an electride, count as an atom's unless the density has a maximum there.", "The values leave out spin–orbit coupling."], "values": {"mean_charges_e": {"Sr": 1.38, "Au": -3.46, "Al": 1.8, "Si": -1.94}, "charges_of_unlike_sites_e": {"Au1": -3.91, "Au2": -3.78, "Au3": -3.69, "Au4": -2.46, "Al1": 1.72, "Al2": 1.87, "Al3": 1.87, "Al4": 1.74}, "mean_basin_volumes_Å3": {"Sr": 18.1, "Au": 37.4, "Al": 8.3, "Si": 29.8}}, "structure": {"cell": {"a": 4.277, "c": 14.438}, "sites": [["Sr", "1a", 0, 0, 0], ["Au", "1a", 0, 0, 0.2874], ["Au", "1a", 0, 0, 0.7009], ["Au", "1b", 0.5, 0.5, 0.4946], ["Au", "1b", 0.5, 0.5, 0.9075], ["Al", "2c", 0.5, 0, 0.1887], ["Al", "2c", 0.5, 0, 0.3915], ["Al", "2c", 0.5, 0, 0.5993], ["Al", "2c", 0.5, 0, 0.8037], ["Si", "1b", 0.5, 0.5, 0.0827]], "relaxed_in": "r²SCAN", "starting_structure": "a calculated one, made by putting other elements into a structure from the Materials Project or the Crystallography Open Database and relaxing it with the learned potential PET-OMat"}, "ground_state": {"method": "r²SCAN", "program": "our DFT code", "energy_above_hull_meV_per_atom": 13, "magnetic_order": "none"}, "notes_on_the_results": {"notes": ["The remaining notes are on the crystal's structure and ground state.", "The crystal lies 13 meV per atom above another structure of this formula, one built by analogy with a form of SmAu₄Al₈Si, in space group I4/mmm."]}, "run_times": {"this_property": ["Our DFT code, r²SCAN single point with Bader charges (14 atoms, 324 k-points): 41 s on 4 vCPUs (AMD EPYC)."]}}